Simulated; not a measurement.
{"formula": "PtTiF6", "space_group": "C2/m", "property": "Bader charges", "method": {"name": "r²SCAN+rVV10, with Bader's analysis of the density", "program": "our DFT code", "known_error": "In our tests on over 100 crystals, our DFT code's and VASP's mean charges of an element differed by 0.01 e in the median, and by about 0.3 e at most, in perchlorates, where our DFT code's match a calculation with all the electrons."}, "notes": ["A Bader charge is not an oxidation state: in a salt it's usually smaller, and in an alloy it also counts how the atoms share the space.", "Our own script averages the atoms' charges, and gives any maximum of the density on a bond between two like atoms of a non-metal or metalloid to those atoms.", "The values leave out spin–orbit coupling.", "The remaining notes are on the crystal's structure and ground state.", "In our tests on compounds of Rh, Ir, Pd, Pt or Au with oxygen or a halogen, the gap in r²SCAN+rVV10 was typically 30 to 50% narrower than HSE06's, which may itself be too wide.", "With spin–orbit coupling a gap in r²SCAN+rVV10 is usually too narrow, so it needn't be nearer the real one than the gap without."], "structure": {"cell": {"a": 8.783, "b": 5.49, "c": 4.705, "beta": 109.68}, "sites": [["Pt", "2a", 0, 0, 0], ["Ti", "2d", 0, 0.5, 0.5], ["F", "4i", 0.3175, 0, 0.5903], ["F", "8j", 0.0895, 0.2514, 0.7993]], "relaxed_in": "r²SCAN+rVV10", "starting_structure": "a calculated one from the Alexandria database"}, "values": {"mean_charges_e": {"Pt": 1.25, "Ti": 2.52, "F": -0.63}, "mean_basin_volumes_Å3": {"Pt": 20.4, "Ti": 6.6, "F": 13.3}}, "ground_state": {"method": "r²SCAN+rVV10", "program": "our DFT code", "energy_above_hull_meV_per_atom": 94, "magnetic_order": "none"}, "notes_on_the_results": {"notes": ["The remaining notes are on the crystal's structure and ground state.", "The crystal's relaxation began in space group P-1 with 8 atoms in the primitive cell, and ended within 0.03 Å of the higher symmetry of space group C2/m."]}, "run_times": {"this_property": ["Our DFT code, r²SCAN+rVV10 single point with Bader charges (8 atoms, 392 k-points): 9 s on 16 vCPUs (AMD EPYC)."]}}